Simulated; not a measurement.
{"formula": "BaAgW2O8", "space_group": "P-1", "property": "refractive index and optical absorption", "method": {"name": "r²SCAN by independent particles, moved to HSE06's gap, without excitons, local fields, phonons or spin–orbit coupling", "program": "dft", "known_error": "We have no test on magnets, and in our tests on 54 other crystals with direct gaps over 1.2 eV, it missed the refractive index measured below the gap by 3% on average."}, "notes": ["The onsets share the error of HSE06's gap. We have no test on such magnets, and in our tests on 44 magnetic insulators of 3d metals HSE06 missed the measured gap by 0.7 eV on average.", "The remaining notes are on the crystal's structure and ground state.", "r²SCAN can choose the wrong magnetic order, or give one to a crystal that really has none."], "caution": "Some of these results are doubtful; see the notes after them.", "structure": {"cell": {"a": 4.965, "b": 6.244, "c": 6.738, "alpha": 108.26, "beta": 91.32, "gamma": 110.83}, "sites": [["Ag", "1a", 0, 0, 0], ["Ba", "1f", 0.5, 0, 0.5], ["W", "2i", 0.2476, 0.5222, 0.8453], ["O", "2i", 0.1355, 0.676, 0.1601], ["O", "2i", 0.2258, 0.7853, 0.797], ["O", "2i", 0.285, 0.3461, 0.5961], ["O", "2i", 0.3519, 0.3113, 0.0043]], "relaxed_in": "r²SCAN", "starting_structure": "a calculated one from the Alexandria database"}, "values": {"refractive_index_at_long_wavelengths": 2.32, "electronic_permittivity": 5.5, "refractive_index_at_589_nm": 1.86, "refractive_index_at_589_nm_by_polarisation": {"at 48° from b": 1.64, "at 34° from a": 1.84, "at 35° from c": 2.07}, "birefringence_at_long_wavelengths": 0.837, "birefringence_at_589_nm": 0.434, "abbe_number": null, "onset_of_direct_absorption_at_1_per_μm_eV": 1.91, "onset_above_band_gap_eV": 0.27, "onset_of_direct_absorption_at_10_per_μm_eV": 1.91, "direct_absorption_at_589_nm_per_μm": 39, "efficiency_of_an_ideal_solar_cell_0.5_μm_thick_by_direct_absorption_percent": 17.9}, "ground_state": {"method": "r²SCAN", "program": "dft", "energy_above_hull_meV_per_atom": 40, "magnetic_order": "antiferromagnetic"}, "notes_on_the_results": {"notes": ["Every transition is moved up by 1.22 eV, which makes the least direct gap 1.91 eV, as in HSE06. The band gap in HSE06 is 1.63 eV, and without phonons nothing is absorbed between the two.", "The transition across r²SCAN's least direct gap is weak: its Kane energy 2|p|²/m is 0.62 eV, as a mean over polarisations. No transition at that point up to 3.0 eV higher has a mean Kane energy of 1 eV. But absorption is strong just above that gap, so the transition across the least direct gap doesn't describe the edge.", "Some polarisation reaches 1 per μm at 1.91 eV, and at 3.06 eV all of them do, a spread of 1.15 eV. The first polarisation lies at 46° from a and the last at 39° from c, 67° apart. In between, the strongest absorption falls back to 0.00 per μm, at 2.62 eV.", "Up to 9 eV, the mean ε₂, smoothed, has peaks of 12 at 2.0 eV, 2.3 at 3.8 eV and 5.2 at 7.2 eV.", "Light of 589 nm lies above the direct gap, so the index there is the real part of a complex one, which we haven't tested and which can change fast with the wavelength. The mean index doesn't rise from 656 nm to 486, where it is 3.99 and 1.42, so it has no Abbe number.", "The mean indices, the absorption, its onsets and the efficiency are from n and k averaged over the three principal polarisations, whose permittivities are the eigenvalues of the complex tensor. The electronic permittivity is the mean of those eigenvalues in the static limit, and so needn't be the mean index squared. At 589 nm the three polarisations have indices of 1.64, 1.91 and 2.02, and coefficients 4πk/λ of 101, 15 and 1.1 per μm. The principal polarisations aren't all linear here, so their indices differ from those of linear ones, which give the birefringence. The onsets that are given for single polarisations are for linear ones, which needn't be these. Where the polarisations differ much, a real film or powder can be far from their mean, depending on its grains' size and orientation. For the first polarisation, ε₁ is negative, and a flat face would reflect 78% of the light, so the coefficient says how fast light dies away inside the crystal, and not how much of a beam is absorbed. Strong transitions at lower photon energies push at least one polarisation's ε₁ near or below zero there. Local fields and those transitions' lifetimes would move and weaken that resonance, so the values at this wavelength are only rough.", "Sunlight (AM1.5G) offers 24.5 mA/cm² above the band gap of 1.63 eV, of which a film 500 nm thick on a mirror, with no reflection at its front, absorbs 14.7 by direct transitions. With only the radiative loss of a perfect absorber with that gap, a film's efficiency would be 17.9%. That is as uncertain as the absorption near the edge.", "At photon energies where a polarisation has a negative ε₁ and an ε₂ under 0.05, it reflects light and hardly absorbs it, so its k counts as zero in the absorption, the onsets and the efficiency.", "The shift exceeds the gap that it corrects, so the strength of the absorption near the edge is uncertain. Where that absorption is strong, the index is uncertain too, even at long wavelengths. In a magnet one shift for all transitions is crude, and those within an ion's own shell, which colour many such crystals, are missing. If p, d or f levels of W form a band edge, spin–orbit coupling mixes them, which can brighten a weak or forbidden transition, though not one that parity forbids, and can shrink the spread between polarisations.", "The remaining notes are on the crystal's structure and ground state.", "Without a U, the gap in r²SCAN of a compound with moments on an open d shell can be several times too narrow."]}, "run_times": {"this_property": ["HSE06 single point with band energies (24 atoms, 18 k-points, bands at 9 k-points, spin-polarised): 77 s on 16 vCPUs (AMD EPYC).", "r²SCAN single point with independent-particle optics, 2 runs (24 atoms, 280 k-points, spin-polarised): 97 s (1 k-point for the optics, 62 empty bands) and 80 min (107 empty bands) on 16 vCPUs (AMD EPYC).", "Together these used 22 vCPU-hours."]}}